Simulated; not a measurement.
{"material": "amorphous B₀.₈Ti₀.₂O₁.₁₆N₀.₂₉ on GaN", "family": "amorphous insulators on GaN and silicon carbide", "design": {"channel": "GaN", "host": "B", "guest": "Ti", "share": 0.2, "nitrogen": 0.2}, "what": "one periodic stack of amorphous B₀.₈Ti₀.₂O₁.₁₆N₀.₂₉ and GaN(0001), with two interfaces", "formula": "Ga120Ti11B44H18N138O70", "method": "Quenched from the melt with the learned potential PET-MAD, and partly relaxed in r²SCAN with the channel's inner planes held. The barriers use this stack's line-up, HSE06 edges for the channel, and dielectric-dependent PBE0 edges for the vibrating glass. The channel is two mirrored halves, whose backs are capped with hydrogen and face each other across a gap.", "check_against_measurements": {"summary": "Barriers for holes were compared with 18 photoemission values from three groups, mostly of simple oxides on GaN. A change of insulator within one group's values was 0.63 eV off, against 1.03 eV for predicting no change, but among the metal oxides alone it was hardly better than predicting no change. Barriers for electrons failed the same check (1.6 eV off, no better than no change), and oxynitrides, the interface's own dipole and the other properties are unchecked.", "properties": {"barrier for holes": {"bar": "missed, with an error in a change of 0.63 eV, where 0.5 was allowed and predicting no change gives 1.03", "least_change_taken_as_resolved": "0.65 eV"}}, "failed": {"barrier for electrons": "an error in a change of 1.63 eV, against a bar of 0.50 and 1.60 for predicting no change"}}, "known_limit": "Against 12 measured cases on GaN and SiC, ten of this method's conduction edges were within about 0.8 eV, as often high as low. MgO's was about 3 eV too low, and that of an oxide of Al and Ti 1.5 eV too high. So a change in the barrier for electrons between insulators was no better than predicting none.", "caveats": ["By our own rule, a cell is partly crystallised if its cations' strongest Bragg peak is over half a perfect crystal's. Glassy ones have 0.15 to 0.4 of it, and some lie between.", "The hybrid's gaps of these glasses can miss those of real films by about 2 eV either way. Silica's is 9.9 eV against a measured 8.9 (Afanas'ev and Stesmans, 2000), and MgO's barriers on GaN are 2.3 eV for holes and 0.1 for electrons, against a measured 1.2 and 2.8 (Supardan and colleagues, 2019)."], "quench_ps": 14.1, "partly_crystallised": false, "strongest_bragg_peak_of_the_cations": 0.263, "barriers_ev": {"electrons": 3.048, "holes": -0.281}, "r2scan_gap_at_one_k_point_ev": 0.81, "largest_force_left_ev_angstrom": 0.769, "structure_from_learned_potential": {"lattice_angstrom": [[9.567, 5.524, 0.0], [-9.567, 5.524, 0.0], [0.0, 0.0, 47.668]], "sites_fractional": [["Ga", 0.9975, 0.4912, 0.5871], ["Ga", 0.1649, 0.8288, 0.5859], ["Ga", 0.9996, 0.9982, 0.5903], ["Ga", 0.1652, 0.3392, 0.5869], ["Ga", 0.3343, 0.6661, 0.5886], ["Ga", 0.3323, 0.1635, 0.581], ["Ga", 0.5063, 0.497, 0.5873], ["Ga", 0.659, 0.8259, 0.5926], ["Ga", 0.5004, 0.9996, 0.5904], ["Ga", 0.6708, 0.3347, 0.5899], ["Ga", 0.8298, 0.6646, 0.5822], ["Ga", 0.8206, 0.1569, 0.5887], ["N", 0.1621, 0.6592, 0.5745], ["N", 0.3309, 0.9967, 0.5739], ["N", 0.1648, 0.1677, 0.5763], ["N", 0.339, 0.5008, 0.5752], ["N", 0.5006, 0.8345, 0.5756], ["N", 0.5017, 0.3284, 0.5745], ["N", 0.6669, 0.6686, 0.5736], ["N", 0.8304, 0.9921, 0.5774], ["N", 0.6603, 0.1672, 0.5748], ["N", 0.8362, 0.5008, 0.5743], ["N", 0.9981, 0.8336, 0.5752], ["N", 0.9904, 0.3229, 0.5742], ["Ga", 0.1663, 0.665, 0.5336], ["Ga", 0.3345, 0.9985, 0.5329], ["Ga", 0.1647, 0.1668, 0.5335], ["Ga", 0.3347, 0.5012, 0.5341], ["Ga", 0.5009, 0.8339, 0.5348], ["Ga", 0.5024, 0.3345, 0.5331], ["Ga", 0.6657, 0.6682, 0.5331], ["Ga", 0.8319, 0.998, 0.5353], ["Ga", 0.6654, 0.1665, 0.5343], ["Ga", 0.8337, 0.4988, 0.5331], ["Ga", 0.0005, 0.8347, 0.5333], ["Ga", 0.9977, 0.3312, 0.5335], ["N", 0.0, 0.5, 0.5207], ["N", 0.1667, 0.8333, 0.5207], ["N", 0.0, 0.0, 0.5207], ["N", 0.1667, 0.3333, 0.5207], ["N", 0.3333, 0.6667, 0.5207], ["N", 0.3333, 0.1667, 0.5207], ["N", 0.5, 0.5, 0.5207], ["N", 0.6667, 0.8333, 0.5207], ["N", 0.5, 0.0, 0.5207], ["N", 0.6667, 0.3333, 0.5207], ["N", 0.8333, 0.6667, 0.5207], ["N", 0.8333, 0.1667, 0.5207], ["Ga", 0.0, 0.5, 0.4796], ["Ga", 0.1667, 0.8333, 0.4796], ["Ga", 0.0, 0.0, 0.4796], ["Ga", 0.1667, 0.3333, 0.4796], ["Ga", 0.3333, 0.6667, 0.4796], ["Ga", 0.3333, 0.1667, 0.4796], ["Ga", 0.5, 0.5, 0.4796], ["Ga", 0.6667, 0.8333, 0.4796], ["Ga", 0.5, 0.0, 0.4796], ["Ga", 0.6667, 0.3333, 0.4796], ["Ga", 0.8333, 0.6667, 0.4796], ["Ga", 0.8333, 0.1667, 0.4796], ["N", 0.1667, 0.6667, 0.4662], ["N", 0.3333, 1.0, 0.4662], ["N", 0.1667, 0.1667, 0.4662], ["N", 0.3333, 0.5, 0.4662], ["N", 0.5, 0.8333, 0.4662], ["N", 0.5, 0.3333, 0.4662], ["N", 0.6667, 0.6667, 0.4662], ["N", 0.8333, 1.0, 0.4662], ["N", 0.6667, 0.1667, 0.4662], ["N", 0.8333, 0.5, 0.4662], ["N", 0.0, 0.8333, 0.4662], ["N", 1.0, 0.3333, 0.4662], ["Ga", 0.1667, 0.6667, 0.4252], ["Ga", 0.3333, 1.0, 0.4252], ["Ga", 0.1667, 0.1667, 0.4252], ["Ga", 0.3333, 0.5, 0.4252], ["Ga", 0.5, 0.8333, 0.4252], ["Ga", 0.5, 0.3333, 0.4252], ["Ga", 0.6667, 0.6667, 0.4252], ["Ga", 0.8333, 1.0, 0.4252], ["Ga", 0.6667, 0.1667, 0.4252], ["Ga", 0.8333, 0.5, 0.4252], ["Ga", 0.0, 0.8333, 0.4252], ["Ga", 1.0, 0.3333, 0.4252], ["N", 0.0, 0.5, 0.4117], ["N", 0.1667, 0.8333, 0.4117], ["N", 0.0, 0.0, 0.4117], ["N", 0.1667, 0.3333, 0.4117], ["N", 0.3333, 0.6667, 0.4117], ["N", 0.3333, 0.1667, 0.4117], ["N", 0.5, 0.5, 0.4117], ["N", 0.6667, 0.8333, 0.4117], ["N", 0.5, 0.0, 0.4117], ["N", 0.6667, 0.3333, 0.4117], ["N", 0.8333, 0.6667, 0.4117], ["N", 0.8333, 0.1667, 0.4117], ["Ga", 0.0, 0.5, 0.3707], ["Ga", 0.1667, 0.8333, 0.3707], ["Ga", 0.0, 0.0, 0.3707], ["Ga", 0.1667, 0.3333, 0.3707], ["Ga", 0.3333, 0.6667, 0.3707], ["Ga", 0.3333, 0.1667, 0.3707], ["Ga", 0.5, 0.5, 0.3707], ["Ga", 0.6667, 0.8333, 0.3707], ["Ga", 0.5, 0.0, 0.3707], ["Ga", 0.6667, 0.3333, 0.3707], ["Ga", 0.8333, 0.6667, 0.3707], ["Ga", 0.8333, 0.1667, 0.3707], ["N", 0.1667, 0.6667, 0.3572], ["N", 0.3333, 1.0, 0.3572], ["N", 0.1667, 0.1667, 0.3572], ["N", 0.3333, 0.5, 0.3572], ["N", 0.5, 0.8333, 0.3572], ["N", 0.5, 0.3333, 0.3572], ["N", 0.6667, 0.6667, 0.3572], ["N", 0.8333, 1.0, 0.3572], ["N", 0.6667, 0.1667, 0.3572], ["N", 0.8333, 0.5, 0.3572], ["N", 0.0, 0.8333, 0.3572], ["N", 1.0, 0.3333, 0.3572], ["H", 0.3333, 1.0, 0.3358], ["H", 0.1667, 0.1667, 0.3358], ["H", 0.3333, 0.5, 0.3358], ["H", 0.5, 0.8333, 0.3358], ["H", 0.6667, 0.6667, 0.3358], ["H", 0.6667, 0.1667, 0.3358], ["H", 0.8333, 0.5, 0.3358], ["H", 0.0, 0.8333, 0.3358], ["H", 1.0, 0.3333, 0.3358], ["Ga", 0.9982, 0.4951, 0.0024], ["Ga", 0.1632, 0.8345, 0.0019], ["Ga", 0.9976, 0.001, 0.0013], ["Ga", 0.1702, 0.3353, 0.0014], ["Ga", 0.336, 0.6691, 0.9987], ["Ga", 0.3336, 0.1635, 0.0034], ["Ga", 0.4992, 0.4972, 0.9976], ["Ga", 0.6652, 0.8323, 0.0069], ["Ga", 0.4949, 0.0019, 0.9994], ["Ga", 0.669, 0.3376, 0.0018], ["Ga", 0.843, 0.669, 0.9998], ["Ga", 0.836, 0.1678, 0.0001], ["N", 0.1674, 0.6659, 0.0125], ["N", 0.3315, 0.9979, 0.016], ["N", 0.1659, 0.165, 0.014], ["N", 0.3382, 0.5038, 0.0128], ["N", 0.5005, 0.8377, 0.0133], ["N", 0.499, 0.3332, 0.0136], ["N", 0.6696, 0.6652, 0.0116], ["N", 0.8321, 0.9986, 0.0148], ["N", 0.6664, 0.1674, 0.012], ["N", 0.8344, 0.5021, 0.0151], ["N", 0.9979, 0.8371, 0.0145], ["N", 0.0025, 0.3296, 0.0146], ["Ga", 0.1672, 0.6666, 0.0543], ["Ga", 0.3332, 0.9996, 0.0559], ["Ga", 0.1664, 0.1664, 0.0552], ["Ga", 0.3345, 0.5008, 0.0541], ["Ga", 0.4983, 0.8341, 0.0551], ["Ga", 0.5, 0.3337, 0.0548], ["Ga", 0.6672, 0.6644, 0.0546], ["Ga", 0.8347, 0.0012, 0.0558], ["Ga", 0.6664, 0.1664, 0.0541], ["Ga", 0.8336, 0.5004, 0.0554], ["Ga", 0.9997, 0.8338, 0.0552], ["Ga", 0.0004, 0.3325, 0.0552], ["N", 0.0, 0.5, 0.0679], ["N", 0.1667, 0.8333, 0.0679], ["N", 0.0, 0.0, 0.0679], ["N", 0.1667, 0.3333, 0.0679], ["N", 0.3333, 0.6667, 0.0679], ["N", 0.3333, 0.1667, 0.0679], ["N", 0.5, 0.5, 0.0679], ["N", 0.6667, 0.8333, 0.0679], ["N", 0.5, 0.0, 0.0679], ["N", 0.6667, 0.3333, 0.0679], ["N", 0.8333, 0.6667, 0.0679], ["N", 0.8333, 0.1667, 0.0679], ["Ga", 0.0, 0.5, 0.109], ["Ga", 0.1667, 0.8333, 0.109], ["Ga", 0.0, 0.0, 0.109], ["Ga", 0.1667, 0.3333, 0.109], ["Ga", 0.3333, 0.6667, 0.109], ["Ga", 0.3333, 0.1667, 0.109], ["Ga", 0.5, 0.5, 0.109], ["Ga", 0.6667, 0.8333, 0.109], ["Ga", 0.5, 0.0, 0.109], ["Ga", 0.6667, 0.3333, 0.109], ["Ga", 0.8333, 0.6667, 0.109], ["Ga", 0.8333, 0.1667, 0.109], ["N", 0.1667, 0.6667, 0.1224], ["N", 0.3333, 1.0, 0.1224], ["N", 0.1667, 0.1667, 0.1224], ["N", 0.3333, 0.5, 0.1224], ["N", 0.5, 0.8333, 0.1224], ["N", 0.5, 0.3333, 0.1224], ["N", 0.6667, 0.6667, 0.1224], ["N", 0.8333, 1.0, 0.1224], ["N", 0.6667, 0.1667, 0.1224], ["N", 0.8333, 0.5, 0.1224], ["N", 0.0, 0.8333, 0.1224], ["N", 1.0, 0.3333, 0.1224], ["Ga", 0.1667, 0.6667, 0.1635], ["Ga", 0.3333, 1.0, 0.1635], ["Ga", 0.1667, 0.1667, 0.1635], ["Ga", 0.3333, 0.5, 0.1635], ["Ga", 0.5, 0.8333, 0.1635], ["Ga", 0.5, 0.3333, 0.1635], ["Ga", 0.6667, 0.6667, 0.1635], ["Ga", 0.8333, 1.0, 0.1635], ["Ga", 0.6667, 0.1667, 0.1635], ["Ga", 0.8333, 0.5, 0.1635], ["Ga", 0.0, 0.8333, 0.1635], ["Ga", 1.0, 0.3333, 0.1635], ["N", 0.0, 0.5, 0.1769], ["N", 0.1667, 0.8333, 0.1769], ["N", 0.0, 0.0, 0.1769], ["N", 0.1667, 0.3333, 0.1769], ["N", 0.3333, 0.6667, 0.1769], ["N", 0.3333, 0.1667, 0.1769], ["N", 0.5, 0.5, 0.1769], ["N", 0.6667, 0.8333, 0.1769], ["N", 0.5, 0.0, 0.1769], ["N", 0.6667, 0.3333, 0.1769], ["N", 0.8333, 0.6667, 0.1769], ["N", 0.8333, 0.1667, 0.1769], ["Ga", 0.0, 0.5, 0.2179], ["Ga", 0.1667, 0.8333, 0.2179], ["Ga", 0.0, 0.0, 0.2179], ["Ga", 0.1667, 0.3333, 0.2179], ["Ga", 0.3333, 0.6667, 0.2179], ["Ga", 0.3333, 0.1667, 0.2179], ["Ga", 0.5, 0.5, 0.2179], ["Ga", 0.6667, 0.8333, 0.2179], ["Ga", 0.5, 0.0, 0.2179], ["Ga", 0.6667, 0.3333, 0.2179], ["Ga", 0.8333, 0.6667, 0.2179], ["Ga", 0.8333, 0.1667, 0.2179], ["N", 0.1667, 0.6667, 0.2314], ["N", 0.3333, 1.0, 0.2314], ["N", 0.1667, 0.1667, 0.2314], ["N", 0.3333, 0.5, 0.2314], ["N", 0.5, 0.8333, 0.2314], ["N", 0.5, 0.3333, 0.2314], ["N", 0.6667, 0.6667, 0.2314], ["N", 0.8333, 1.0, 0.2314], ["N", 0.6667, 0.1667, 0.2314], ["N", 0.8333, 0.5, 0.2314], ["N", 0.0, 0.8333, 0.2314], ["N", 1.0, 0.3333, 0.2314], ["H", 0.3333, 1.0, 0.2528], ["H", 0.1667, 0.1667, 0.2528], ["H", 0.3333, 0.5, 0.2528], ["H", 0.5, 0.8333, 0.2528], ["H", 0.6667, 0.6667, 0.2528], ["H", 0.6667, 0.1667, 0.2528], ["H", 0.8333, 0.5, 0.2528], ["H", 0.0, 0.8333, 0.2528], ["H", 1.0, 0.3333, 0.2528], ["O", 0.1948, 0.3183, 0.9633], ["O", 0.0465, 0.3213, 0.7709], ["Ti", 0.2358, 0.3984, 0.9028], ["N", 0.5631, 0.5077, 0.6245], ["O", 0.5038, 0.4814, 0.7064], ["O", 0.7434, 0.9943, 0.6666], ["B", 0.247, 0.7824, 0.8605], ["B", 0.9548, 0.8966, 0.7198], ["B", 0.3753, 0.8236, 0.7818], ["O", 0.4072, 0.5223, 0.918], ["O", 0.6059, 0.4074, 0.7863], ["O", 0.233, 0.2793, 0.7628], ["O", 0.1516, 0.7592, 0.6724], ["B", 0.3696, 0.533, 0.8505], ["Ti", 0.8748, 0.4825, 0.94], ["O", 0.1668, 0.6371, 0.8611], ["Ti", 0.0765, 0.8637, 0.6548], ["B", 0.0457, 0.5724, 0.846], ["O", 0.9079, 0.6711, 0.9629], ["B", 0.7749, 0.4779, 0.688], ["N", 0.7626, 0.5314, 0.7479], ["N", 0.1362, 0.4952, 0.9126], ["B", 0.3728, 0.3772, 0.6996], ["O", 0.2228, 0.0269, 0.6713], ["N", 0.0434, 0.6505, 0.9283], ["B", 0.2386, 0.1516, 0.6781], ["N", 0.2715, 0.6699, 0.7129], ["O", 0.9388, 0.9774, 0.8695], ["B", 0.0663, 0.3974, 0.6397], ["O", 0.3329, 0.8626, 0.7588], ["Ti", 0.6103, 0.8117, 0.672], ["O", 0.2813, 0.4261, 0.8652], ["O", 0.2638, 0.4032, 0.6948], ["O", 0.0058, 0.8792, 0.8326], ["Ti", 0.9408, 0.402, 0.7626], ["O", 0.5114, 0.259, 0.8253], ["B", 0.1986, 0.5563, 0.7322], ["N", 0.7149, 0.393, 0.6277], ["B", 0.5857, 0.5621, 0.6837], ["N", 0.1599, 0.8625, 0.9621], ["Ti", 0.8647, 0.0662, 0.8903], ["N", 0.7452, 0.2965, 0.7533], ["B", 0.9285, 0.9337, 0.8428], ["O", 0.94, 0.1388, 0.6375], ["B", 0.554, 0.2778, 0.7977], ["O", 0.1575, 0.8337, 0.624], ["B", 0.6046, 0.3289, 0.8462], ["N", 0.8644, 0.6245, 0.701], ["O", 0.5341, 0.7694, 0.7094], ["Ti", 0.1249, 0.0884, 0.7621], ["B", 0.7301, 0.3949, 0.7355], ["O", 0.0343, 0.0297, 0.729], ["O", 0.4987, 0.5911, 0.6646], ["N", 0.7897, 0.9544, 0.9258], ["O", 0.8193, 0.1149, 0.9637], ["O", 0.834, 0.9386, 0.8246], ["B", 0.6324, 0.9327, 0.7743], ["O", 0.1382, 0.8192, 0.7315], ["Ti", 0.4593, 0.8078, 0.83], ["B", 0.8608, 0.0361, 0.9496], ["B", 0.1581, 0.3265, 0.6765], ["O", 0.1597, 0.3917, 0.6227], ["B", 0.4019, 0.7611, 0.938], ["O", 0.6281, 0.7075, 0.9352], ["O", 0.8117, 0.6197, 0.7971], ["N", 0.9978, 0.657, 0.8321], ["B", 0.6111, 0.437, 0.9494], ["O", 0.8745, 0.7856, 0.7376], ["Ti", 0.1746, 0.167, 0.9473], ["B", 0.6109, 0.404, 0.8967], ["B", 0.6423, 0.168, 0.7657], ["O", 0.9495, 0.4316, 0.9665], ["B", 0.2304, 0.8929, 0.7526], ["B", 0.0448, 0.7399, 0.9501], ["B", 0.5551, 0.6221, 0.6374], ["O", 0.7477, 0.3894, 0.8417], ["O", 0.8625, 0.4536, 0.6693], ["N", 0.4601, 0.6418, 0.8369], ["B", 0.9165, 0.5982, 0.8068], ["O", 0.4213, 0.9828, 0.9634], ["O", 0.8912, 0.7297, 0.6531], ["B", 1.0, 0.3753, 0.9079], ["O", 0.9851, 0.033, 0.9606], ["B", 0.8502, 0.7304, 0.6819], ["B", 0.7151, 0.0875, 0.8419], ["B", 0.7255, 0.5223, 0.7772], ["B", 0.8313, 0.6495, 0.7296], ["B", 0.2988, 0.9806, 0.96], ["O", 0.2228, 0.2226, 0.9131], ["N", 0.141, 0.1939, 0.6668], ["O", 0.952, 0.8735, 0.6913], ["O", 0.665, 0.4644, 0.9209], ["B", 0.7975, 0.0734, 0.6431], ["O", 0.4383, 0.9713, 0.6266], ["O", 0.6789, 0.3798, 0.9633], ["N", 0.5233, 0.4847, 0.9586], ["O", 0.7269, 0.0981, 0.6231], ["O", 0.6526, 0.4816, 0.6691], ["N", 0.5641, 0.3475, 0.8733], ["B", 0.1597, 0.6317, 0.9205], ["O", 0.3081, 0.7824, 0.8065], ["O", 0.428, 0.8149, 0.6747], ["B", 0.8545, 0.9591, 0.7964], ["O", 0.0115, 0.2592, 0.9017], ["O", 0.0738, 0.3803, 0.6678], ["Ti", 0.0975, 0.6737, 0.7081], ["O", 0.5025, 0.8235, 0.7818], ["O", 0.6128, 0.9812, 0.8267], ["O", 0.7462, 0.9187, 0.7784], ["N", 0.7418, 0.0796, 0.8707], ["O", 0.049, 0.0093, 0.6296], ["O", 0.3864, 0.8421, 0.8617], ["O", 0.2922, 0.7447, 0.9223], ["O", 0.9473, 0.51, 0.7921], ["O", 0.708, 0.37, 0.7078], ["B", 0.0435, 0.1121, 0.6454], ["O", 0.7073, 0.7062, 0.6868], ["Ti", 0.3144, 0.8189, 0.6447], ["B", 0.6394, 0.4563, 0.6398], ["O", 0.2221, 0.9963, 0.7661], ["O", 0.649, 0.05, 0.7615], ["B", 0.5126, 0.5762, 0.9371], ["O", 0.5417, 0.1645, 0.7836], ["N", 0.0487, 0.5139, 0.7332], ["O", 0.8762, 0.3737, 0.9113], ["O", 0.2963, 0.6764, 0.6255], ["O", 0.3834, 0.6836, 0.9619], ["O", 0.2571, 0.4957, 0.7485], ["B", 0.8399, 0.3422, 0.838], ["B", 0.0614, 0.801, 0.8411], ["N", 0.6071, 0.7633, 0.6299], ["O", 0.3472, 0.2434, 0.695], ["O", 0.9604, 0.4261, 0.6277], ["O", 0.7967, 0.2132, 0.8272], ["B", 0.1796, 0.3671, 0.7613], ["O", 0.5339, 0.855, 0.9284], ["O", 0.9896, 0.0258, 0.7872], ["B", 0.8398, 0.4203, 0.6423], ["B", 0.4075, 0.7478, 0.7013], ["B", 0.6483, 0.8396, 0.9287], ["O", 0.1795, 0.8575, 0.8574], ["O", 0.9769, 0.4292, 0.8455], ["O", 0.306, 0.1167, 0.963]]}, "structure_after_r2scan": {"lattice_angstrom": [[9.567, 5.524, 0.0], [-9.567, 5.524, 0.0], [0.0, 0.0, 47.668]], "sites_fractional": [["Ga", 1.0, 0.4939, 0.5877], ["Ga", 0.1669, 0.8306, 0.5865], ["Ga", 0.0022, 0.0014, 0.5909], ["Ga", 0.1677, 0.3423, 0.587], ["Ga", 0.3371, 0.6686, 0.5889], ["Ga", 0.3338, 0.1647, 0.5821], ["Ga", 0.5093, 0.5002, 0.588], ["Ga", 0.6626, 0.8299, 0.5922], ["Ga", 0.5026, 0.0021, 0.5902], ["Ga", 0.6736, 0.3367, 0.5908], ["Ga", 0.8299, 0.6657, 0.5841], ["Ga", 0.8249, 0.161, 0.5889], ["N", 0.1642, 0.6612, 0.5746], ["N", 0.3321, 0.9985, 0.5737], ["N", 0.1673, 0.1707, 0.5761], ["N", 0.3422, 0.5037, 0.575], ["N", 0.5024, 0.8369, 0.5753], ["N", 0.5036, 0.3301, 0.5751], ["N", 0.6691, 0.6708, 0.5733], ["N", 0.834, 0.9963, 0.5769], ["N", 0.6632, 0.1697, 0.5748], ["N", 0.8385, 0.5032, 0.5745], ["N", 0.999, 0.835, 0.5756], ["N", 0.9929, 0.3262, 0.5741], ["Ga", 0.1664, 0.6651, 0.5341], ["Ga", 0.3345, 0.9989, 0.5333], ["Ga", 0.165, 0.1671, 0.534], ["Ga", 0.3353, 0.5018, 0.5344], ["Ga", 0.501, 0.8341, 0.535], ["Ga", 0.5025, 0.3345, 0.5338], ["Ga", 0.6665, 0.6686, 0.5334], ["Ga", 0.8323, 0.9984, 0.5356], ["Ga", 0.6656, 0.1668, 0.5346], ["Ga", 0.8341, 0.4997, 0.5337], ["Ga", 1.0, 0.8344, 0.5341], ["Ga", 0.9978, 0.3316, 0.5338], ["N", 0.0, 0.5, 0.5207], ["N", 0.1667, 0.8333, 0.5207], ["N", 0.0, 0.0, 0.5207], ["N", 0.1667, 0.3333, 0.5207], ["N", 0.3333, 0.6667, 0.5207], ["N", 0.3333, 0.1667, 0.5207], ["N", 0.5, 0.5, 0.5207], ["N", 0.6667, 0.8333, 0.5207], ["N", 0.5, 0.0, 0.5207], ["N", 0.6667, 0.3333, 0.5207], ["N", 0.8333, 0.6667, 0.5207], ["N", 0.8333, 0.1667, 0.5207], ["Ga", 0.0, 0.5, 0.4796], ["Ga", 0.1667, 0.8333, 0.4796], ["Ga", 0.0, 0.0, 0.4796], ["Ga", 0.1667, 0.3333, 0.4796], ["Ga", 0.3333, 0.6667, 0.4796], ["Ga", 0.3333, 0.1667, 0.4796], ["Ga", 0.5, 0.5, 0.4796], ["Ga", 0.6667, 0.8333, 0.4796], ["Ga", 0.5, 0.0, 0.4796], ["Ga", 0.6667, 0.3333, 0.4796], ["Ga", 0.8333, 0.6667, 0.4796], ["Ga", 0.8333, 0.1667, 0.4796], ["N", 0.1667, 0.6667, 0.4662], ["N", 0.3333, 1.0, 0.4662], ["N", 0.1667, 0.1667, 0.4662], ["N", 0.3333, 0.5, 0.4662], ["N", 0.5, 0.8333, 0.4662], ["N", 0.5, 0.3333, 0.4662], ["N", 0.6667, 0.6667, 0.4662], ["N", 0.8333, 1.0, 0.4662], ["N", 0.6667, 0.1667, 0.4662], ["N", 0.8333, 0.5, 0.4662], ["N", 0.0, 0.8333, 0.4662], ["N", 1.0, 0.3333, 0.4662], ["Ga", 0.1667, 0.6667, 0.4252], ["Ga", 0.3333, 1.0, 0.4252], ["Ga", 0.1667, 0.1667, 0.4252], ["Ga", 0.3333, 0.5, 0.4252], ["Ga", 0.5, 0.8333, 0.4252], ["Ga", 0.5, 0.3333, 0.4252], ["Ga", 0.6667, 0.6667, 0.4252], ["Ga", 0.8333, 1.0, 0.4252], ["Ga", 0.6667, 0.1667, 0.4252], ["Ga", 0.8333, 0.5, 0.4252], ["Ga", 0.0, 0.8333, 0.4252], ["Ga", 1.0, 0.3333, 0.4252], ["N", 0.0, 0.5, 0.4117], ["N", 0.1667, 0.8333, 0.4117], ["N", 0.0, 0.0, 0.4117], ["N", 0.1667, 0.3333, 0.4117], ["N", 0.3333, 0.6667, 0.4117], ["N", 0.3333, 0.1667, 0.4117], ["N", 0.5, 0.5, 0.4117], ["N", 0.6667, 0.8333, 0.4117], ["N", 0.5, 0.0, 0.4117], ["N", 0.6667, 0.3333, 0.4117], ["N", 0.8333, 0.6667, 0.4117], ["N", 0.8333, 0.1667, 0.4117], ["Ga", 0.0, 0.5, 0.3707], ["Ga", 0.1667, 0.8333, 0.3707], ["Ga", 0.0, 0.0, 0.3707], ["Ga", 0.1667, 0.3333, 0.3707], ["Ga", 0.3333, 0.6667, 0.3707], ["Ga", 0.3333, 0.1667, 0.3707], ["Ga", 0.5, 0.5, 0.3707], ["Ga", 0.6667, 0.8333, 0.3707], ["Ga", 0.5, 0.0, 0.3707], ["Ga", 0.6667, 0.3333, 0.3707], ["Ga", 0.8333, 0.6667, 0.3707], ["Ga", 0.8333, 0.1667, 0.3707], ["N", 0.1667, 0.6667, 0.3572], ["N", 0.3333, 1.0, 0.3572], ["N", 0.1667, 0.1667, 0.3572], ["N", 0.3333, 0.5, 0.3572], ["N", 0.5, 0.8333, 0.3572], ["N", 0.5, 0.3333, 0.3572], ["N", 0.6667, 0.6667, 0.3572], ["N", 0.8333, 1.0, 0.3572], ["N", 0.6667, 0.1667, 0.3572], ["N", 0.8333, 0.5, 0.3572], ["N", 0.0, 0.8333, 0.3572], ["N", 1.0, 0.3333, 0.3572], ["H", 0.3333, 1.0, 0.3358], ["H", 0.1667, 0.1667, 0.3358], ["H", 0.3333, 0.5, 0.3358], ["H", 0.5, 0.8333, 0.3358], ["H", 0.6667, 0.6667, 0.3358], ["H", 0.6667, 0.1667, 0.3358], ["H", 0.8333, 0.5, 0.3358], ["H", 0.0, 0.8333, 0.3358], ["H", 1.0, 0.3333, 0.3358], ["Ga", 0.9962, 0.4918, 0.0029], ["Ga", 0.162, 0.8319, 0.0005], ["Ga", 0.9976, 0.0019, 0.9998], ["Ga", 0.17, 0.3345, 0.0019], ["Ga", 0.3334, 0.6688, 0.999], ["Ga", 0.3267, 0.16, 0.0011], ["Ga", 0.5014, 0.4955, 0.9997], ["Ga", 0.6602, 0.8216, 0.0001], ["Ga", 0.4923, 0.0019, 0.9985], ["Ga", 0.6671, 0.3346, 0.0009], ["Ga", 0.8438, 0.6665, 0.9991], ["Ga", 0.8331, 0.1636, 0.0006], ["N", 0.1646, 0.664, 0.0131], ["N", 0.3281, 0.9966, 0.0153], ["N", 0.1638, 0.1642, 0.0143], ["N", 0.3385, 0.5047, 0.0133], ["N", 0.5013, 0.8374, 0.0122], ["N", 0.495, 0.3268, 0.0134], ["N", 0.6719, 0.6629, 0.0128], ["N", 0.8265, 0.9901, 0.0136], ["N", 0.6642, 0.1653, 0.0122], ["N", 0.8318, 0.4989, 0.0151], ["N", 0.9983, 0.8368, 0.0137], ["N", 0.001, 0.3258, 0.0152], ["Ga", 0.1668, 0.6669, 0.0543], ["Ga", 0.3327, 0.9997, 0.0551], ["Ga", 0.1662, 0.1659, 0.0548], ["Ga", 0.3344, 0.5012, 0.0542], ["Ga", 0.5004, 0.8348, 0.0538], ["Ga", 0.4991, 0.3322, 0.0544], ["Ga", 0.6683, 0.6666, 0.0541], ["Ga", 0.8328, 0.9984, 0.0544], ["Ga", 0.6657, 0.1662, 0.0538], ["Ga", 0.8328, 0.5002, 0.0551], ["Ga", 0.9995, 0.8341, 0.0544], ["Ga", 0.0001, 0.332, 0.0553], ["N", 0.0, 0.5, 0.0679], ["N", 0.1667, 0.8333, 0.0679], ["N", 0.0, 0.0, 0.0679], ["N", 0.1667, 0.3333, 0.0679], ["N", 0.3333, 0.6667, 0.0679], ["N", 0.3333, 0.1667, 0.0679], ["N", 0.5, 0.5, 0.0679], ["N", 0.6667, 0.8333, 0.0679], ["N", 0.5, 0.0, 0.0679], ["N", 0.6667, 0.3333, 0.0679], ["N", 0.8333, 0.6667, 0.0679], ["N", 0.8333, 0.1667, 0.0679], ["Ga", 0.0, 0.5, 0.109], ["Ga", 0.1667, 0.8333, 0.109], ["Ga", 0.0, 0.0, 0.109], ["Ga", 0.1667, 0.3333, 0.109], ["Ga", 0.3333, 0.6667, 0.109], ["Ga", 0.3333, 0.1667, 0.109], ["Ga", 0.5, 0.5, 0.109], ["Ga", 0.6667, 0.8333, 0.109], ["Ga", 0.5, 0.0, 0.109], ["Ga", 0.6667, 0.3333, 0.109], ["Ga", 0.8333, 0.6667, 0.109], ["Ga", 0.8333, 0.1667, 0.109], ["N", 0.1667, 0.6667, 0.1224], ["N", 0.3333, 1.0, 0.1224], ["N", 0.1667, 0.1667, 0.1224], ["N", 0.3333, 0.5, 0.1224], ["N", 0.5, 0.8333, 0.1224], ["N", 0.5, 0.3333, 0.1224], ["N", 0.6667, 0.6667, 0.1224], ["N", 0.8333, 1.0, 0.1224], ["N", 0.6667, 0.1667, 0.1224], ["N", 0.8333, 0.5, 0.1224], ["N", 0.0, 0.8333, 0.1224], ["N", 1.0, 0.3333, 0.1224], ["Ga", 0.1667, 0.6667, 0.1635], ["Ga", 0.3333, 1.0, 0.1635], ["Ga", 0.1667, 0.1667, 0.1635], ["Ga", 0.3333, 0.5, 0.1635], ["Ga", 0.5, 0.8333, 0.1635], ["Ga", 0.5, 0.3333, 0.1635], ["Ga", 0.6667, 0.6667, 0.1635], ["Ga", 0.8333, 1.0, 0.1635], ["Ga", 0.6667, 0.1667, 0.1635], ["Ga", 0.8333, 0.5, 0.1635], ["Ga", 0.0, 0.8333, 0.1635], ["Ga", 1.0, 0.3333, 0.1635], ["N", 0.0, 0.5, 0.1769], ["N", 0.1667, 0.8333, 0.1769], ["N", 0.0, 0.0, 0.1769], ["N", 0.1667, 0.3333, 0.1769], ["N", 0.3333, 0.6667, 0.1769], ["N", 0.3333, 0.1667, 0.1769], ["N", 0.5, 0.5, 0.1769], ["N", 0.6667, 0.8333, 0.1769], ["N", 0.5, 0.0, 0.1769], ["N", 0.6667, 0.3333, 0.1769], ["N", 0.8333, 0.6667, 0.1769], ["N", 0.8333, 0.1667, 0.1769], ["Ga", 0.0, 0.5, 0.2179], ["Ga", 0.1667, 0.8333, 0.2179], ["Ga", 0.0, 0.0, 0.2179], ["Ga", 0.1667, 0.3333, 0.2179], ["Ga", 0.3333, 0.6667, 0.2179], ["Ga", 0.3333, 0.1667, 0.2179], ["Ga", 0.5, 0.5, 0.2179], ["Ga", 0.6667, 0.8333, 0.2179], ["Ga", 0.5, 0.0, 0.2179], ["Ga", 0.6667, 0.3333, 0.2179], ["Ga", 0.8333, 0.6667, 0.2179], ["Ga", 0.8333, 0.1667, 0.2179], ["N", 0.1667, 0.6667, 0.2314], ["N", 0.3333, 1.0, 0.2314], ["N", 0.1667, 0.1667, 0.2314], ["N", 0.3333, 0.5, 0.2314], ["N", 0.5, 0.8333, 0.2314], ["N", 0.5, 0.3333, 0.2314], ["N", 0.6667, 0.6667, 0.2314], ["N", 0.8333, 1.0, 0.2314], ["N", 0.6667, 0.1667, 0.2314], ["N", 0.8333, 0.5, 0.2314], ["N", 0.0, 0.8333, 0.2314], ["N", 1.0, 0.3333, 0.2314], ["H", 0.3333, 1.0, 0.2528], ["H", 0.1667, 0.1667, 0.2528], ["H", 0.3333, 0.5, 0.2528], ["H", 0.5, 0.8333, 0.2528], ["H", 0.6667, 0.6667, 0.2528], ["H", 0.6667, 0.1667, 0.2528], ["H", 0.8333, 0.5, 0.2528], ["H", 0.0, 0.8333, 0.2528], ["H", 1.0, 0.3333, 0.2528], ["O", 0.2148, 0.3326, 0.9644], ["O", 0.0766, 0.3392, 0.7691], ["Ti", 0.3132, 0.4619, 0.9043], ["N", 0.5772, 0.5202, 0.6243], ["O", 0.517, 0.4964, 0.7064], ["O", 0.7653, 0.0075, 0.6663], ["B", 0.2669, 0.8223, 0.8651], ["B", 0.9815, 0.9146, 0.719], ["B", 0.4265, 0.8722, 0.7805], ["O", 0.4761, 0.5923, 0.9214], ["O", 0.6511, 0.4301, 0.7888], ["O", 0.2671, 0.3053, 0.759], ["O", 0.1686, 0.7744, 0.6723], ["B", 0.4176, 0.5941, 0.8514], ["Ti", 0.8775, 0.4693, 0.9397], ["O", 0.2014, 0.6768, 0.8648], ["Ti", 0.0912, 0.877, 0.6553], ["B", 0.0835, 0.6056, 0.8486], ["O", 0.9114, 0.6609, 0.9628], ["B", 0.7949, 0.492, 0.6895], ["N", 0.7898, 0.5527, 0.7485], ["N", 0.1578, 0.4891, 0.9145], ["B", 0.3865, 0.3915, 0.6995], ["O", 0.2402, 0.0437, 0.6697], ["N", 0.0454, 0.6365, 0.9278], ["B", 0.2531, 0.1665, 0.6775], ["N", 0.2944, 0.6916, 0.7122], ["O", 0.9736, 0.0045, 0.8739], ["B", 0.0754, 0.4075, 0.6396], ["O", 0.3749, 0.8942, 0.7563], ["Ti", 0.6317, 0.8257, 0.6725], ["O", 0.3392, 0.4835, 0.8666], ["O", 0.2764, 0.4166, 0.6943], ["O", 0.0049, 0.8845, 0.8356], ["Ti", 0.9732, 0.4257, 0.7638], ["O", 0.5614, 0.2864, 0.8283], ["B", 0.2262, 0.5825, 0.7325], ["N", 0.7218, 0.3991, 0.6282], ["B", 0.6012, 0.5748, 0.6838], ["N", 0.1607, 0.8552, 0.9607], ["Ti", 0.8787, 0.0706, 0.8944], ["N", 0.7806, 0.3222, 0.7534], ["B", 0.9671, 0.975, 0.846], ["O", 0.9551, 0.1515, 0.6356], ["B", 0.6023, 0.3021, 0.8008], ["O", 0.1688, 0.8426, 0.6239], ["B", 0.643, 0.3692, 0.8496], ["N", 0.8816, 0.6393, 0.7009], ["O", 0.5562, 0.7939, 0.7092], ["Ti", 0.1631, 0.1147, 0.7598], ["B", 0.7549, 0.4157, 0.7367], ["O", 0.0653, 0.0485, 0.7272], ["O", 0.5155, 0.6072, 0.6646], ["N", 0.7851, 0.9519, 0.9283], ["O", 0.8165, 0.1161, 0.9642], ["O", 0.912, 0.0278, 0.8273], ["B", 0.6854, 0.9655, 0.7783], ["O", 0.1741, 0.8514, 0.731], ["Ti", 0.4865, 0.8662, 0.8336], ["B", 0.867, 0.0428, 0.9506], ["B", 0.1706, 0.3384, 0.6763], ["O", 0.1689, 0.4061, 0.6219], ["B", 0.3931, 0.7685, 0.9379], ["O", 0.6286, 0.7535, 0.9567], ["O", 0.8549, 0.6483, 0.7971], ["N", 0.0355, 0.685, 0.833], ["B", 0.6246, 0.448, 0.9501], ["O", 0.9024, 0.8059, 0.737], ["Ti", 0.1752, 0.1973, 0.9414], ["B", 0.6351, 0.4476, 0.8972], ["B", 0.6947, 0.1979, 0.769], ["O", 0.9498, 0.4237, 0.9678], ["B", 0.275, 0.9287, 0.7507], ["B", 0.0472, 0.7301, 0.9493], ["B", 0.5692, 0.6352, 0.6374], ["O", 0.7872, 0.4249, 0.8498], ["O", 0.8737, 0.4632, 0.6693], ["N", 0.4997, 0.7063, 0.8379], ["B", 0.9543, 0.6226, 0.8079], ["O", 0.421, 0.0033, 0.9631], ["O", 0.9049, 0.7418, 0.6524], ["B", 0.0264, 0.36, 0.9156], ["O", 0.9923, 0.0477, 0.9605], ["B", 0.8675, 0.7427, 0.6816], ["B", 0.7576, 0.1271, 0.8444], ["B", 0.7643, 0.5473, 0.7784], ["B", 0.8547, 0.6682, 0.7296], ["B", 0.2916, 0.9854, 0.9587], ["O", 0.2937, 0.2905, 0.9139], ["N", 0.1547, 0.207, 0.666], ["O", 0.9723, 0.8872, 0.6903], ["O", 0.6875, 0.4889, 0.9227], ["B", 0.8136, 0.0865, 0.6429], ["O", 0.4472, 0.9831, 0.6262], ["O", 0.6769, 0.3721, 0.9625], ["N", 0.5474, 0.5045, 0.9613], ["O", 0.739, 0.1104, 0.6235], ["O", 0.6647, 0.4946, 0.6693], ["N", 0.5865, 0.4042, 0.873], ["B", 0.1643, 0.6235, 0.9191], ["O", 0.36, 0.8475, 0.8055], ["O", 0.4481, 0.8303, 0.6735], ["B", 0.9084, 0.0009, 0.799], ["O", 0.0278, 0.2327, 0.9172], ["O", 0.0846, 0.3906, 0.6675], ["Ti", 0.1247, 0.6988, 0.7096], ["O", 0.548, 0.865, 0.7801], ["O", 0.6561, 0.0179, 0.8296], ["O", 0.7858, 0.9334, 0.785], ["N", 0.7838, 0.1165, 0.8733], ["O", 0.061, 0.0195, 0.6291], ["O", 0.4075, 0.8975, 0.8646], ["O", 0.2931, 0.7442, 0.9187], ["O", 0.9788, 0.5265, 0.7946], ["O", 0.7257, 0.3865, 0.709], ["B", 0.0573, 0.1242, 0.6448], ["O", 0.7244, 0.72, 0.6867], ["Ti", 0.3271, 0.8296, 0.6451], ["B", 0.6497, 0.4661, 0.6406], ["O", 0.2763, 0.0404, 0.7629], ["O", 0.7284, 0.0959, 0.7679], ["B", 0.5457, 0.6162, 0.9462], ["O", 0.592, 0.1885, 0.7869], ["N", 0.0779, 0.5437, 0.7344], ["O", 0.9012, 0.3588, 0.9147], ["O", 0.306, 0.6861, 0.6256], ["O", 0.356, 0.6884, 0.9617], ["O", 0.2865, 0.5221, 0.7479], ["B", 0.8774, 0.3788, 0.8427], ["B", 0.0744, 0.82, 0.8443], ["N", 0.6203, 0.7756, 0.6295], ["O", 0.3617, 0.2583, 0.6942], ["O", 0.9669, 0.4326, 0.6276], ["O", 0.8312, 0.2527, 0.8301], ["B", 0.21, 0.3901, 0.7593], ["O", 0.5293, 0.8671, 0.9306], ["O", 0.0337, 0.0443, 0.7862], ["B", 0.8467, 0.4268, 0.6428], ["B", 0.4292, 0.7703, 0.7006], ["B", 0.6463, 0.8652, 0.9366], ["O", 0.1847, 0.8829, 0.8628], ["O", 0.0169, 0.4632, 0.849], ["O", 0.2812, 0.1122, 0.9614]]}, "definitions": "The barrier for holes is the channel's valence edge less the insulator's, and that for electrons is the insulator's conduction edge less the channel's. By our own rule, the glass's valence edge passes over one filled level for every 20 anions, which in oxides usually puts it 0.2 to 0.7 eV under the highest, and with nitrogen can put it further. Its conduction edge passes over up to as many empty levels that are spread over fewer than ten atoms.", "run_times": ["r²SCAN and HSE06 on the channel's crystal (4 atoms): 11 s on 16 vCPUs (Intel Xeon).", "melt, quench and vibrations of the glass with PET-MAD, 6 runs (135 atoms): 2,912 to 3,465 s each on 4 vCPUs (AMD EPYC).", "r²SCAN relaxation of the glass in the DFT code, 6 runs (135 atoms): 243 to 1,146 s each on 16 vCPUs (AMD EPYC, Intel Xeon).", "levels of the glass in the DFT code, once with HSE06 and twice with dielectric-dependent PBE0, 6 runs (135 atoms): 278 to 754 s each on 16 vCPUs (AMD EPYC, Intel Xeon).", "melt and quench of the insulator on the channel with PET-MAD, 10 runs (311 atoms): 881 to 1,618 s each on 16 vCPUs (AMD EPYC, Intel Xeon).", "r²SCAN relaxation of the stack in the DFT code, 10 runs (401 atoms): 342 to 1,033 s each on 16 vCPUs (AMD EPYC, Intel Xeon)."]}